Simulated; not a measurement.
{"reaction": "GeCl3(SMe) → GeCl3 + SMe", "what": "Loss of SMe from trichloro(methanethiolato)germane as a radical, in the gas", "ligands": {"SMe": "methanethiolato"}, "about": "Each species is calculated as one uncharged molecule in vacuum, in its lowest form found, whatever its form in a real solid, liquid or vapour. Molecules are chosen to fill series, and some have never been made.", "series": ["Loss of SMe from MCl3(SMe) as a radical, in the gas", "Loss of X from GeCl3X as a radical, in the gas", "Loss of SMe from Ge(SMe)Z3 as a radical, in the gas"], "method": {"program": "The DFT code, in Gaussian basis sets, with all electrons and scalar relativity (X2C).", "structures": "Shapes, conformers and spins were searched with the learned potential OrbMol-v2. The lowest few of each spin were then relaxed in PBE0-D3(BJ), which also gave the harmonic vibrations. That used x2c-TZVPPall on C and H, and the energies' basis on other atoms.", "energies": "Single points on those structures, each with a search for lower electronic states, in x2c-TZVPPall (quadruple zeta from K on) with added diffuse functions, and with no counterpoise correction. Open shells are unrestricted, and so is a singlet where that lowers it. Each species has the spin that is lowest in ωB97M-V, which is the main method. ωB97M(2) is a double hybrid.", "CCSD(T)": "On restricted Hartree–Fock orbitals, in x2c-TZVPPall, plus MP2's change on going to x2c-QZVPPall with added diffuse functions. Hf to Hg instead have cc-pwCVTZ-PP and cc-pwCVQZ-PP, with core potentials. The valence is correlated, with any shells just under it, and the rest is frozen. It isn't extrapolated to a complete basis.", "thermal_terms": "An ideal gas at 1 bar, of rigid rotors with PBE0-D3(BJ)'s unscaled harmonic vibrations. The entropy of modes under about 100 cm⁻¹ is damped by Grimme's formula. Only one conformer counts, so entropies and free energies of floppy molecules are rough. All the methods share these terms, and the spin–orbit shift.", "charges_and_bond_orders": "Intrinsic charges and spin populations come from the DFT code's own form of intrinsic atomic orbitals, and bond orders are Wiberg–Mayer indices in similar orbitals.", "spin_orbit_coupling": "Only degenerate radicals' first-order lowering is counted, from their PBE0 orbitals, or for a free atom from the DFT code's built-in PBE atom."}, "check_against_measurements": "This reaction counts as unchecked, as the check had too few cases like it. On 36 measured main-group bond enthalpies (nearly all to H, halogens or alkyls, and none of them to Ga or In), ωB97M-V is off by a mean of 10 kJ/mol (3.1%), and passes the marks that were set beforehand.", "check_of_the_search": "Of 139 random reactions that were searched again, with 2.5 times the effort and other random starts, 0 of 263 species and 2 of 32 saddles came out over 4 kJ/mol lower. The largest fall in a barrier was 41 kJ/mol (13%). The reaction enthalpies moved by a mean of 0.1 kJ/mol (0.04%). That leaves out 1 whose repeat hadn't ended.", "products_less_reactants": {"enthalpy_at_298_K_kJ_per_mol": {"ωB97M-V": 292.4, "PBE0-D3(BJ)": 288.2, "r²SCAN-D4": 278.7, "ωB97M(2)": 304.2, "CCSD(T)": 302.8}, "agreement": "The 5 values agree on its sign. They span 25 kJ/mol, or 9% of ωB97M-V's.", "its_parts_kJ_per_mol": {"ωB97M-V electronic energy": 304.7, "spin–orbit shift": -2.2, "PBE0-D3(BJ) zero-point energy": -11.6, "heating to 298 K": 1.5}, "PBE0-D3(BJ)_entropy_at_298_K_J_per_mol_K": 168, "ωB97M-V_Gibbs_energy_at_1_bar_kJ_per_mol": {"298 K": 242, "500 K": 207, "700 K": 172}, "D3(BJ)_dispersion's_part_of_PBE0's_value_kJ_per_mol": 13.8}, "the_broken_bond_in_PBE0-D3(BJ)": {"ligand": "SMe", "distances_Å": {"Ge–S": 2.174}, "bond_order": 0.97, "relaxed_force_constant_N_per_m": 243, "ligand's_intrinsic_charge_e": -0.08, "ligand's_Bader_charge_e": -0.27, "electronic_energy_to_part_the_unrelaxed_fragments_kJ_per_mol": 302, "their_relaxation_afterwards_kJ_per_mol": {"the rest": -1, "the ligand": -1}}, "ceilings_on_the_rate": {"method": "A rough ceiling, as no path was searched: the equilibrium constant, times the rate at which the two products would rejoin if every collision of hard spheres 5 Å across did so, and at most kT/h. A barrier to rejoining, a change of spin or the need to line up makes the real rate lower, perhaps by powers of ten. It's the forward rate alone, in the high-pressure limit, so a small molecule at a reactor's pressure can be far slower, and a surface far faster. The rates aren't checked against measurements, and an error of 10 kJ/mol changes one 8-fold at 300 °C. The methods share their entropies, whose error can be tenfold too, and isn't in the spread.", "200 °C": {"log10_of_the_rate_per_s": {"ωB97M-V": -13.5, "PBE0-D3(BJ)": -13.1, "r²SCAN-D4": -12.0, "ωB97M(2)": -14.9, "CCSD(T)": -14.7}, "spread_across_methods_in_powers_of_ten": 2.8, "in_ωB97M-V": {"set_by": "the products' parting", "ΔH_kJ_per_mol": 291, "log10_of_the_prefactor_of_exp(−ΔH/RT)_per_s": 18.6}}, "300 °C": {"log10_of_the_rate_per_s": {"ωB97M-V": -7.9, "PBE0-D3(BJ)": -7.5, "r²SCAN-D4": -6.7, "ωB97M(2)": -9.0, "CCSD(T)": -8.9}, "spread_across_methods_in_powers_of_ten": 2.3, "in_ωB97M-V": {"set_by": "the products' parting", "ΔH_kJ_per_mol": 290, "log10_of_the_prefactor_of_exp(−ΔH/RT)_per_s": 18.5}}, "400 °C": {"log10_of_the_rate_per_s": {"ωB97M-V": -4.0, "PBE0-D3(BJ)": -3.6, "r²SCAN-D4": -2.9, "ωB97M(2)": -4.9, "CCSD(T)": -4.8}, "spread_across_methods_in_powers_of_ten": 2.0, "in_ωB97M-V": {"set_by": "the products' parting", "ΔH_kJ_per_mol": 289, "log10_of_the_prefactor_of_exp(−ΔH/RT)_per_s": 18.5}}}, "species": [{"species": "GeCl3(SMe)", "name": "trichloro(methanethiolato)germane", "formula": "CH3Cl3GeS", "spin": "singlet", "starts_relaxed": {"by the learned potential": 16, "by DFT, until clearly higher": 1}, "in_PBE0-D3(BJ)": {"bonds_to_the_centre": [{"ligand": "Cl", "count": 1, "distances_Å": {"Ge–Cl": 2.121}, "bond_order": 0.9, "relaxed_force_constant_N_per_m": 268, "ligand's_intrinsic_charge_e": -0.27}, {"ligand": "Cl", "count": 2, "distances_Å": {"Ge–Cl": 2.134}, "bond_order": 0.86, "relaxed_force_constant_N_per_m": 249, "ligand's_intrinsic_charge_e": -0.29}, {"ligand": "SMe", "count": 1, "distances_Å": {"Ge–S": 2.174}, "bond_order": 0.97, "relaxed_force_constant_N_per_m": 243, "ligand's_intrinsic_charge_e": -0.08}], "angles_degrees": {"Cl–Ge–Cl": [106, 109], "Cl–Ge–S": [109, 112]}, "centre's_charge_e": {"intrinsic": 0.93, "Bader": 1.83}, "dipole_moment_D": 2.48, "highest_filled_level_eV": -7.78, "orbital_gap_eV": 5.72, "zero_point_energy_kJ_per_mol": 114.8, "entropy_at_298_K_J_per_mol_K": 412, "strongest_harmonic_infrared_bands_[cm⁻¹,km/mol]": [[166, 15], [429, 80], [449, 149], [982, 11], [1476, 12]], "atoms_Å": "Ge 0.000 0.000 0.000; Cl 2.054 -0.050 -0.527; Cl -0.646 2.033 0.082; Cl -0.229 -0.764 1.980; C -2.779 -0.951 -0.724; S -1.129 -1.159 -1.453; H -3.068 0.098 -0.707; H -3.458 -1.500 -1.375; H -2.818 -1.378 0.277"}}, {"species": "GeCl3", "name": "germanium trichloride", "formula": "Cl3Ge", "spin": "doublet", "⟨S²⟩_in_ωB97M-V": 0.754, "starts_relaxed": {"by the learned potential": 16, "by DFT, until clearly higher": 3}, "in_PBE0-D3(BJ)": {"bonds_to_the_centre": [{"ligand": "Cl", "count": 3, "distances_Å": {"Ge–Cl": 2.149}, "bond_order": 0.96, "relaxed_force_constant_N_per_m": 230, "ligand's_intrinsic_charge_e": -0.26}], "angles_degrees": {"Cl–Ge–Cl": [109]}, "centre's_charge_e": {"intrinsic": 0.78, "Bader": 1.49}, "centre's_intrinsic_spin_population": 0.59, "dipole_moment_D": 1.15, "highest_filled_level_eV": -7.64, "orbital_gap_eV": 2.95, "zero_point_energy_kJ_per_mol": 9.8, "entropy_at_298_K_J_per_mol_K": 336, "strongest_harmonic_infrared_bands_[cm⁻¹,km/mol]": [[128, 3], [162, 4], [379, 9], [418, 183]], "atoms_Å": "Ge 0.000 0.000 0.000; Cl 1.586 -1.138 -0.899; Cl 0.638 2.044 0.179; Cl -0.378 -0.783 1.965"}}, {"species": "SMe", "name": "methanethiyl radical", "formula": "CH3S", "smiles": "C[S]", "spin": "doublet", "⟨S²⟩_in_ωB97M-V": 0.753}], "run_times": ["search over shapes, conformers and spins, with the learned potential OrbMol-v2, 3 runs (4 to 9 atoms): 11 to 34 s each on 4 vCPUs (AMD EPYC, Intel Xeon).", "PBE0-D3(BJ) relaxations and vibrations, in the DFT code, 3 runs (4 to 9 atoms): 32 to 241 s each on 4 vCPUs (AMD EPYC).", "single points in four functionals, with PBE0's charges and bond orders, in the DFT code, 3 runs (4 to 9 atoms): 24 to 79 s each on 4 vCPUs (AMD EPYC).", "CCSD(T) in a triple-zeta basis, and MP2 in a quadruple-zeta one, in the DFT code (9 atoms): 62 s on 16 vCPUs (AMD EPYC).", "CCSD(T) in a triple-zeta basis, and MP2 in a quadruple-zeta one, in the DFT code (4 atoms): 48 s on 8 vCPUs (AMD EPYC).", "CCSD(T) in a triple-zeta basis, and MP2 in a quadruple-zeta one, in the DFT code (5 atoms): 15 s on 4 vCPUs (AMD EPYC).", "PBE0-D3(BJ) single points of the two unrelaxed fragments, in the DFT code (4 atoms): 7 s on 4 vCPUs (AMD EPYC)."]}